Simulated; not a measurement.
{"formula": "Ac2MgRhO6", "space_group": "P2_1/c", "property": "band gap", "method": {"name": "HSE06, without phonons or spin–orbit coupling", "program": "dft", "known_error": "In our one test on a magnet of a 4d or 5d metal HSE06's gap was about 2 eV wider than the measured one, and in 44 magnetic insulators of 3d metals it missed by 0.7 eV on average."}, "notes": ["The least direct gap is taken within one spin.", "HSE06's band edges were sought on its k-mesh, at points where the ground state's bands lie at or near their edges, and where its own levels pointed to a narrower gap. So a place that symmetry doesn't fix is usually taken from those bands, and is only rough.", "HSE06 with spin–orbit coupling isn't set up here for magnets.", "Spin–orbit coupling, which is left out, may change this gap.", "An atomic sphere holds only a third to three quarters of a 4d or 5d ion's spin.", "Coordinates of k are in the reciprocal axes of the conventional cell.", "The remaining notes are on the crystal's structure and ground state.", "Without a U, r²SCAN can turn an insulating oxide or halide with moments into a metal.", "The magnetic orders were compared without spin–orbit coupling, which is strong on Rh, and can change which is lowest.", "r²SCAN can give a metal moments that are too large, or that the real one lacks, and can choose the wrong order."], "caution": "Some of these results are doubtful; see the notes after them.", "values": {"band_gap_eV": 1.41, "gap_type": "indirect", "valence_top_at": "zone-boundary point k = (0.5, 0.5, −0.5)", "conduction_bottom_at": "zone-boundary point k = (0.5, 0, −1)", "least_direct_gap_eV": 1.51, "least_direct_gap_at": "near k = (0.5, 0.38, −1)", "band_gap_with_spin_orbit_eV": null, "sizes_of_the_largest_moments_within_atomic_spheres_μB": {"Rh": 0.57}}, "structure": {"cell": {"a": 5.72, "b": 5.638, "c": 9.767, "beta": 125.91}, "sites": [["Mg", "2a", 0, 0, 0], ["Rh", "2d", 0.5, 0, 0.5], ["Ac", "4e", 0.253, 0.0059, 0.75], ["O", "4e", 0.1976, 0.0009, 0.2538], ["O", "4e", 0.2753, 0.7419, 0.0324], ["O", "4e", 0.2907, 0.2479, 0.0292]], "relaxed_in": "r²SCAN", "starting_structure": "a calculated one from the Alexandria database"}, "ground_state": {"method": "r²SCAN", "program": "dft", "energy_above_hull_meV_per_atom": 0, "band_gap_eV": 0.0, "band_gap_with_spin_orbit_eV": 0.0, "magnetic_order": "ferromagnetic"}, "notes_on_the_results": {"notes": ["Both edges belong to the minority spin.", "HSE06 can hold up moments and open a false gap in a compound of a 4d or 5d metal that is really a metal, as many ruthenates and molybdates are.", "The structure was relaxed as a metal's, since r²SCAN leaves it no gap."]}, "run_times": {"this_property": ["HSE06 single point with band energies, 3 runs (20 atoms, 32 k-points, spin-polarised): from 1.8 min (bands at 8 k-points) to 2.1 min (bands at 2 k-points) on 32 vCPUs (Intel Xeon), summing to 5.9 min."]}}